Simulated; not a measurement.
{"formula": "EuAlTeO6", "space_group": "P312", "property": "effective masses", "method": {"name": "r²SCAN without spin–orbit coupling or phonons, as the bare bands' conductivity masses, averaged over each edge's carriers at 300 K", "program": "The DFT code and BoltzTraP2 26.3.1"}, "notes": ["A carrier's mass is the harmonic mean over directions.", "The distance to the next band is the least at one k-point, among the states within 0.1 eV of the edge.", "The masses are averaged over magnetic domains.", "A density-of-states mass is that of one band with both spins which would hold as many carriers.", "Spin–orbit coupling on its heavy atoms can change the masses markedly.", "The moments are held in their order, which a real crystal may have lost at 300 K. Another order, even of nearly the same energy, can halve or double a heavy mass.", "Coordinates of k are in the reciprocal axes of the conventional cell.", "The remaining notes are on the crystal's structure and ground state.", "r²SCAN puts Eu's filled 4f levels too high, which narrows the gap of a compound of divalent Eu or closes it, and its volume can be 5% too small. It also binds trivalent Eu too weakly, by about 0.6 eV for each Eu atom beyond its usual error, in our test against measurement.", "Beside the open 4f shell of trivalent Ce, Eu or Yb, the gap in r²SCAN usually opens at the 4f levels, and was 4 to 8 times too narrow in our tests on five oxides.", "r²SCAN can choose the wrong magnetic order, or give one to a crystal that really has none."], "caution": "Some of these results are doubtful; see the notes after them.", "values": {"electron_mass_mₑ": 12, "electron_masses_by_direction_mₑ": {"in the ab plane": 13, "along c": 9.8}, "electron_density_of_states_mass_mₑ": 11, "effective_density_of_conduction_states_at_300_K_per_cm3": 8.8e+20, "conduction_bottom_at": "near k = (0.56, −0.12, 0.13)", "distance_to_the_next_conduction_band_of_its_spin_eV": 3.61, "distance_to_the_conduction_bottom_of_the_other_spin_eV": 3.44, "hole_mass_mₑ": 4.3, "hole_masses_by_direction_mₑ": {"in the ab plane": 4.6, "along c": 3.7}, "hole_density_of_states_mass_mₑ": 4.8, "effective_density_of_valence_states_at_300_K_per_cm3": 2.7e+20, "valence_top_at": "near k = (0.4, 0.2, 0.43)", "distance_to_the_next_valence_band_of_its_spin_eV": 0.03, "distance_to_the_valence_top_of_the_other_spin_eV": 0.35}, "structure": {"cell": {"a": 5.038, "c": 5.022}, "sites": [["Eu", "1a", 0, 0, 0], ["Al", "1d", "1/3", "2/3", 0.5], ["Te", "1f", "2/3", "1/3", 0.5], ["O", "6l", 0.002, 0.3706, 0.7113]], "relaxed_in": "r²SCAN", "starting_structure": "a calculated one from the Alexandria database"}, "ground_state": {"method": "r²SCAN", "program": "dft", "energy_above_hull_meV_per_atom": 0, "magnetic_order": "ferromagnetic", "kind_of_order_is_decided_in_this_method": false}, "notes_on_the_results": {"notes": ["HSE06 puts the conduction bottom at M, so the electrons' masses may differ from these.", "HSE06 puts the valence top at M, so the holes' masses may differ from these.", "The gap of these bands, 0.56 eV, is well under HSE06's, 3.36, so their edges may be other states than the real ones, or have other shapes.", "The remaining notes are on the crystal's structure and ground state.", "Its Eu has a moment of about 6 μB, which marks it as trivalent, or nearly so. The real trivalent ion has no moment in its ground state, since its orbital moment, which is left out here, cancels its spin. r²SCAN also puts its one empty majority-spin 4f level at or just above the Fermi level, which closes any real gap or makes it far too narrow.", "The magnetic order is undecided, since the lowest states are too close to rank with confidence.", "A distortion to a lower symmetry strains the crystal by up to 0.7% and shifts atoms by up to 0.01 Å, which is averaged out in the structure that is given."], "on_the_method": {"known_error": "We have no test on magnets or on bands as narrow as its electrons' and holes', whose masses depend strongly on the functional, and whose real carriers often hop as small polarons."}}, "run_times": {"this_property": ["r²SCAN single point with band energies, 6 runs (9 atoms, 360 k-points, spin-polarised): from 15 s (bands at 165 k-points) to 40 s (bands at 2 k-points) on 16 vCPUs, summing to 2.9 min.", "BoltzTraP2, band interpolation and Boltzmann transport (9 atoms, 6 bands, 540 irreducible k-points): 10 s on 4 vCPUs (Intel Xeon).", "Together these used 47 vCPU-minutes."]}}